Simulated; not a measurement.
{"formula": "Ba2CoPtN", "space_group": "P4/mmm", "property": "band gap", "method": {"name": "HSE06, without phonons or spin–orbit coupling", "program": "dft", "known_error": "In our tests HSE06 left no gap in two magnets that are measured to have one of about 1 eV or more."}, "notes": ["The calculation keeps the crystal's symmetry, so it could miss a gap that needs orbitals or charges to order, or atoms to pair.", "The remaining notes are on the crystal's structure and ground state.", "r²SCAN can give a metal moments that are too large, or that the real one lacks, and can choose the wrong order."], "caution": "The crystal's structure or ground state is in some doubt; see the notes after the results.", "values": {"band_gap_eV": 0.0}, "structure": {"cell": {"a": 5.684, "c": 3.559}, "sites": [["Ba", "2e", 0, 0.5, 0.5], ["Co", "1a", 0, 0, 0], ["Pt", "1c", 0.5, 0.5, 0], ["N", "1b", 0, 0, 0.5]], "relaxed_in": "r²SCAN", "starting_structure": "a calculated one from the Alexandria database"}, "ground_state": {"method": "r²SCAN", "program": "dft", "energy_above_hull_meV_per_atom": 81, "band_gap_eV": 0.0, "band_gap_with_spin_orbit_eV": 0.0, "magnetic_order": "antiferromagnetic"}, "notes_on_the_results": {"notes": ["The valence and conduction bands overlap, by at least 0.27 eV.", "The remaining notes are on the crystal's structure and ground state.", "The ground state's bands, in r²SCAN, touch or overlap only slightly, and that functional can close a real gap."]}, "run_times": {"this_property": ["HSE06 single point with band energies, 2 runs (10 atoms, 64 k-points, bands at 5 k-points, spin-polarised): 97 s to 1.7 min each on 16 vCPUs.", "PBEsol+U single point, 2 runs (10 atoms, 3×3×3 k-mesh, spin-polarised): 8 to 9 s each on 4 vCPUs.", "PBEsol+U search for the lowest filling of the orbitals (10 atoms, 3×3×3 k-mesh, spin-polarised, light settings): 29 s on 4 vCPUs (AMD EPYC).", "Together these used 56 vCPU-minutes."]}}